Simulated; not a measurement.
{"formula": "Zr3Ni2RhGa3", "space_group": "P-62m", "property": "optical response and colour of a metal", "method": {"name": "r²SCAN", "program": "dft", "known_error": "In our tests on 21 metals, its reflectance near 633 nm missed the measured one by 4 percentage points in the median, but by 19 to 28 in copper, TiN and AuAl₂, and in an earlier test by 38 in VN."}, "notes": ["The spectrum is that of independent particles, without local fields or spin–orbit coupling. The free electrons' damping isn't calculated, but taken as 0.1 eV. The transitions between bands are smeared by 0.1 eV, and their lifetimes, which would smooth peaks and dips, are left out.", "A reflectance is a flat surface's at normal incidence, and the colour is that of its mirror reflection in daylight. They and ε are means over polarisations. The film is free-standing and has that mean ε, and the sunlight is AM1.5G. The sphere is far smaller than the wavelength, and a value for a range is a mean over photon energy.", "The lowest plasmon is taken as the first energy at which ε₁ rises through zero with an ε₂ under 2, or under 5 if that zero is sharp. The strongest peak of energy loss can lie far higher. Over 8 eV ε₁ often grazes zero, so the plasmon can be many eV wide, and another zero could have counted. Its energy hasn't been tested against measurement."], "caution": "Some of these results are doubtful; see the notes after them.", "structure": {"cell": {"a": 6.998, "c": 3.407}, "sites": [["Zr", "3f", 0.4006, 0, 0], ["Ni", "2d", "1/3", "2/3", 0.5], ["Rh", "1a", 0, 0, 0], ["Ga", "3g", 0.7258, 0, 0.5]], "relaxed_in": "r²SCAN", "starting_structure": "a calculated one from the Open Quantum Materials Database"}, "values": {"unscreened_plasma_energy_of_free_electrons_eV": 2.77, "least_unscreened_plasma_energy_over_polarisations_eV": 1.21, "polarisation_of_plasmon_and_onset": "along c", "lowest_plasmon_eV": 16.41, "interband_onset_eV": null, "reflectance_percent": {"450 nm": 52, "550 nm": 55, "633 nm": 50, "650 nm": 49}, "permittivity_at_633_nm": {"ε1": 16, "ε2": 21}, "interband_ε2": {"0.5 eV": 48, "0.75 eV": 29, "1 eV": 15, "1.25 eV": 18, "1.5 eV": 23, "2 eV": 23, "3 eV": 19, "5 eV": 9.5}, "colour_CIELAB": {"L*": 79, "a*": -5, "b*": 2, "C*": 5}, "sunlight_absorbed_by_an_opaque_piece_percent": 47, "daylight_through_a_10_nm_film_percent": 16, "width_of_hyperbolic_range_eV": 0.14, "absorption_of_a_small_sphere_in_water_um2_per_um3": {"400 to 700 nm": 10, "700 to 1350 nm": 4.1}, "mean_interband_ε2_from_800_to_2500_nm": 25}, "ground_state": {"method": "r²SCAN", "program": "dft", "energy_above_hull_meV_per_atom": 20, "magnetic_order": "none"}, "notes_on_the_results": {"notes": ["The free electrons' plasma energy is 2.77 eV (1.2 across c and 4.5 along c). The plasmon is given for light polarised along c, where the crystal conducts best. That polarisation's ε₁ first rises through zero at 0.98 eV, but with an ε₂ of 13 that is too damped to count as a plasmon. The lowest zero that is sharp, or has little loss, is the plasmon at 16.41 eV.", "Up to 8 eV, the mean ε₂ of the transitions between bands has local peaks of 50 at 0.6 eV and 28 at 2.2 eV. For light polarised along c, the ε₂ of the transitions between bands is already over 1 at 0.3 eV, the lowest energy that is looked at, so no onset is given. A clear window, in which it stays under 1 just above the plasmon, is looked for only where the plasmon lies under 5 eV.", "At 633 nm, depending on the polarisation, it reflects 52% across c and 44% along c, a contrast of 9 points by the unrounded values.", "The absorption of a small sphere of it in water has no strong, clear peak between 0.5 and 5 eV, but rises to 55 μm² per μm³ by 5 eV. The sphere's plasmon needs ε₁ near −3.5 and a small ε₂.", "From 0.3 eV, the lowest energy that is looked at, to 0.44 eV the crystal is hyperbolic: ε₁ is negative for one polarisation and positive for another, and in both larger in size than ε₂. The loss matters least at 0.32 eV, where ε is 48 + 28i across c and −139 + 72i along c. Its upper end is set by the negative ε₁, and just beyond it ε is −53 + 54i along c.", "Its free electrons move almost only along one direction. Such a metal often opens a gap by a Peierls distortion, which needs a larger cell or less symmetry than the relaxation allows."]}, "run_times": {"this_property": ["r²SCAN single point with independent-particle optics (9 atoms, 637 k-points, 140 bands, k·p interpolation between the k-points): 95 s on 4 vCPUs (AMD EPYC)."]}}